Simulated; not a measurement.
{"formula": "Rb2KMg2F7", "space_group": "I4/mmm", "property": "electric field gradients and quadrupole couplings", "method": {"name": "r²SCAN", "program": "dft", "known_error": "In our tests on 74 crystals, 83 quadrupole couplings of various elements lay typically 10% from the measured ones, and within 25% four times in five, though small ones can be far off."}, "notes": ["The gradients are for atoms at rest. Vzz is the tensor's principal value of largest size. A coupling is the size of eQVzz/h, for the isotope's tabulated quadrupole moment Q (Stone, IAEA, INDC(NDS)-0833, 2021). A site's number counts its element's sites in the structure's order.", "The remaining notes are on the crystal's structure and ground state.", "The gap of a halide in r²SCAN is typically 25 to 35% too narrow, by our tests."], "values": {"sites": {"Rb": {"Vzz_1e21_V_per_m2": 0.57, "asymmetry": 0.0, "isotope": "87Rb", "quadrupole_coupling_size_MHz": 1.83, "highest_NQR_line_MHz": 0.916}, "K": {"Vzz_1e21_V_per_m2": 0.027, "asymmetry": 0.0, "isotope": "39K", "quadrupole_coupling_size_MHz": 0.039, "highest_NQR_line_MHz": 0.02}, "Mg": {"Vzz_1e21_V_per_m2": -0.43, "asymmetry": 0.0, "Vzz_axis": "along c (towards a neighbouring F)", "isotope": "25Mg", "quadrupole_coupling_size_MHz": 2.08, "highest_NQR_line_MHz": 0.625}, "F1": {"Vzz_1e21_V_per_m2": 4.58, "asymmetry": 0.0}, "F2": {"Vzz_1e21_V_per_m2": 2.55, "asymmetry": 0.0}, "F3": {"Vzz_1e21_V_per_m2": 4.66, "asymmetry": 0.04}}}, "structure": {"cell": {"a": 4.021, "c": 21.761}, "sites": [["Rb", "4e", 0, 0, 0.1855], ["K", "2a", 0, 0, 0], ["Mg", "4e", 0, 0, 0.4088], ["F", "2b", 0, 0, 0.5], ["F", "4e", 0, 0, 0.317], ["F", "8g", 0, 0.5, 0.0904]], "relaxed_in": "r²SCAN", "starting_structure": "a calculated one from the Alexandria database"}, "ground_state": {"method": "r²SCAN", "program": "dft", "energy_above_hull_meV_per_atom": 1, "magnetic_order": "none"}, "run_times": {"this_property": ["r²SCAN single point with electric field gradients (12 atoms, 243 k-points): 12 s on 4 vCPUs (Intel Xeon)."]}}